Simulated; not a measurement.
{"formula": "PtTe", "space_group": "P4_2/mmc", "property": "band gap", "method": {"name": "HSE06, without phonons or spin–orbit coupling, but for the values that name the coupling", "program": "dft", "known_error": "In our tests on nine compounds of Pd, Pt or Ir without moments, none an oxide, fluoride or chloride, HSE06 missed the measured gap by 0.3 eV on average, either way."}, "notes": ["HSE06's band edges were sought on its k-mesh, at points where the ground state's bands lie at or near their edges, and where its own levels pointed to a narrower gap. So a place that symmetry doesn't fix is usually taken from those bands, and is only rough.", "The change that spin–orbit coupling makes to the gap is from HSE06 made self-consistent with it.", "Coordinates of k are in the reciprocal axes of the conventional cell."], "structure": {"cell": {"a": 3.912, "c": 6.837}, "sites": [["Pt", "2c", 0, 0.5, 0], ["Te", "2e", 0, 0, 0.25]], "relaxed_in": "r²SCAN+rVV10", "starting_structure": "a guess, made by putting other elements into another crystal's structure, and relaxing or resizing it with learned potentials"}, "values": {"band_gap_eV": 0.08, "gap_type": "indirect", "valence_top_at": "Γ", "conduction_bottom_at": "M", "least_direct_gap_eV": 1.19, "least_direct_gap_at": "near k = (0.25, 0, 0.5)", "band_gap_with_spin_orbit_eV": 0.19, "least_direct_gap_with_spin_orbit_eV": 1.11}, "measured": ["Measured on PtTe (orthorhombic): band gap 0 eV (a metal, no gap).", "Measured on PtTe (R-3m): band gap 0 eV (a metal, no gap)."], "ground_state": {"method": "r²SCAN+rVV10", "program": "dft", "energy_above_hull_meV_per_atom": 116, "band_gap_eV": 0.0, "band_gap_with_spin_orbit_eV": 0.0, "magnetic_order": "none"}, "notes_on_the_results": {"notes": ["The remaining notes are on the crystal's structure and ground state.", "The crystal lies 116 meV per atom above another structure of this formula, a measured one (COD 8104022) in space group R-3m."]}, "run_times": {"this_property": ["HSE06 single point with band energies (4 atoms, 128 k-points, bands at 1 k-point): 7 s on 16 vCPUs (AMD EPYC).", "HSE06 single point (4 atoms, 128 k-points): 7 s on 16 vCPUs (AMD EPYC).", "HSE06+SOC single point (4 atoms, 128 k-points): 52 s on 16 vCPUs (Intel Xeon).", "Together these used 18 vCPU-minutes."]}}